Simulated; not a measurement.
{"formula": "Ti2Ga3", "space_group": "P4/m", "property": "phonon spectrum", "method": {"name": "harmonic phonons by finite displacements in r²SCAN", "program": "The DFT code for the forces and phonopy 4.13 for the interpolation, with our own scripts for the force constants and sums", "known_error": "In our tests on crystals that r²SCAN makes metals without moments, the entropy at 298 K was typically 2% from the measured one and at worst 13% too low (13 crystals), the highest optical frequency at Γ, without any longitudinal shift, typically 4% and at worst 14% (14), and the zone's boundary wasn't tested."}, "notes": ["The force constants are from frozen waves at 7 distinct wavevectors, on a superlattice that is at least 14 Å across.", "The electrons are smeared by 0.15 eV, which weakens any anomaly that comes from the Fermi surface.", "The sums over the modes are given whether or not the crystal survives to each temperature, and leave out anharmonicity, thermal expansion and the electrons' part.", "The k-points can move a metal's low modes far: in our tests a denser mesh raised one by half in one metal, and made a large imaginary one real in another.", "An instability that the Fermi surface causes between the calculated wavevectors could be missed, as could a weak one to a uniform strain.", "The Debye temperature is that of a Debye spectrum with the same mean frequency, and can lie far from the usual one, which rests on the sound waves.", "The dispersion's lines are in the reciprocal axes of the conventional cell, and run from Γ up to the wave that doubles the primitive cell. A point with * is interpolated, which is least sure for the lowest branches, and can make a real mode imaginary."], "caution": "The crystal's structure or ground state is in some doubt; see the notes after the results.", "values": {"has_imaginary_modes": false, "highest_frequency_cm-1": 303, "optical_frequencies_at_gamma_cm-1": [109, 132, 132, 135, 154, 157, 157, 165, 165, 165, 167, 178, 178, 180, 188, 217, 227, 227, 259, 269, 276, 279, 280, 280, 281, 281, 284], "frequencies_at_zone_boundary_cm-1": {"X": [76, 83, 87, 103, 121, 126, 135, 136, 137, 147, 154, 161, 165, 173, 174, 180, 181, 197, 205, 217, 235, 250, 261, 266, 276, 277, 277, 286, 287, 293], "A": [84, 96, 115, 120, 120, 138, 138, 140, 141, 141, 142, 155, 156, 156, 158, 177, 184, 184, 198, 224, 233, 252, 252, 254, 254, 261, 263, 266, 291, 291], "R": [87, 110, 111, 113, 124, 126, 135, 139, 142, 147, 148, 156, 159, 165, 171, 172, 172, 189, 205, 221, 232, 233, 237, 247, 258, 263, 267, 279, 284, 292], "M": [93, 101, 106, 106, 109, 136, 136, 140, 149, 153, 153, 167, 169, 171, 171, 178, 187, 187, 205, 209, 244, 244, 258, 259, 263, 277, 277, 298, 298, 303], "Z": [96, 118, 118, 123, 123, 129, 136, 136, 139, 152, 152, 152, 157, 164, 167, 167, 186, 194, 201, 219, 219, 228, 244, 261, 262, 262, 265, 276, 289, 289]}, "dispersion_cm-1": {"(ζ, 0, 0)": {"ζ = 0": [0, 0, 0, 109, 132, 132, 135, 154, 157, 157, 165, 165, 165, 167, 178, 178, 179, 188, 217, 227, 227, 259, 269, 276, 279, 280, 280, 281, 281, 284], "ζ = 1/4*": [44, 51, 74, 108, 113, 126, 141, 147, 152, 154, 157, 166, 168, 169, 173, 180, 181, 195, 206, 219, 238, 254, 265, 267, 274, 278, 280, 286, 286, 289], "ζ = 1/2": [76, 83, 87, 103, 121, 126, 135, 136, 137, 147, 154, 161, 165, 173, 174, 180, 181, 197, 205, 217, 235, 250, 261, 266, 276, 277, 277, 286, 287, 293]}, "(ζ, ζ, 0)": {"ζ = 0": [0, 0, 0, 109, 132, 132, 135, 154, 157, 157, 165, 165, 165, 167, 178, 178, 179, 188, 217, 227, 227, 259, 269, 276, 279, 280, 280, 281, 281, 284], "ζ = 1/4*": [62, 69, 100, 105, 110, 124, 134, 146, 149, 151, 159, 162, 169, 171, 175, 178, 180, 194, 208, 222, 230, 252, 263, 265, 273, 278, 281, 282, 291, 296], "ζ = 1/2": [93, 101, 106, 106, 109, 136, 136, 140, 149, 153, 153, 167, 169, 171, 171, 178, 187, 187, 205, 209, 244, 244, 258, 259, 263, 277, 277, 298, 298, 303]}, "(0, 0, ζ)": {"ζ = 0": [0, 0, 0, 109, 132, 132, 135, 154, 157, 157, 165, 165, 165, 167, 178, 178, 179, 188, 217, 227, 227, 259, 269, 276, 279, 280, 280, 281, 281, 284], "ζ = 1/4*": [74, 74, 99, 114, 132, 132, 137, 150, 150, 155, 157, 157, 158, 169, 171, 178, 179, 179, 216, 216, 220, 254, 262, 268, 270, 274, 274, 281, 288, 288], "ζ = 1/2": [96, 118, 118, 123, 123, 129, 136, 136, 139, 152, 152, 152, 157, 164, 167, 167, 186, 194, 201, 219, 219, 228, 244, 261, 262, 262, 265, 276, 289, 289]}}, "density_of_states": {"bin_width_cm-1": 20, "percent_of_modes": [0, 0, 1, 2, 4, 8, 10, 15, 15, 5, 6, 6, 6, 13, 9, 0]}, "mean_frequency_cm-1": 188, "mean_frequency_by_element_cm-1": {"Ti": 230, "Ga": 161}, "debye_temperature_of_the_mean_frequency_K": 361, "widest_gap_cm-1": 0, "zero_point_energy_meV_per_atom": 35.0, "vibrational_free_energy_meV_per_atom": {"50 K": 35, "100 K": 32, "200 K": 17, "298 K": -9, "600 K": -132, "1000 K": -353}, "vibrational_entropy_J_per_K_mol_atoms": {"50 K": 1.8, "100 K": 8.4, "200 K": 20.9, "298 K": 29.8, "600 K": 46.6, "1000 K": 59.2}, "isochoric_heat_capacity_J_per_K_mol_atoms": {"50 K": 5.0, "100 K": 14.2, "200 K": 21.2, "298 K": 23.1, "600 K": 24.5, "1000 K": 24.8}, "isochoric_specific_heat_at_298_K_J_per_g_K": 0.38, "mean_on_site_force_constant_N_per_m": {"Ti": 158, "Ga": 117}, "rms_displacement_along_one_axis_at_298_K_Å": {"Ti": 0.068, "Ga": 0.077}, "rms_displacement_along_one_axis_at_0_K_Å": {"Ti": 0.041, "Ga": 0.041}, "rms_displacement_by_axis_at_298_K_Å": {"Ti": {"c": 0.068, "perpendicular to c": 0.068}, "Ga": {"c": 0.076, "perpendicular to c": 0.077}}}, "structure": {"cell": {"a": 6.238, "c": 3.979}, "sites": [["Ti", "4j", 0.1962, 0.3728, 0], ["Ga", "1a", 0, 0, 0], ["Ga", "1d", 0.5, 0.5, 0.5], ["Ga", "4k", 0.1042, 0.6826, 0.5]], "relaxed_in": "r²SCAN", "starting_structure": "a measured one from the Crystallography Open Database"}, "ground_state": {"method": "r²SCAN", "program": "dft", "energy_above_hull_meV_per_atom": 0, "magnetic_order": "none"}, "notes_on_the_results": {"notes": ["The zone's boundary is listed only where a wave doubles the cell. The softest mode there has 75% of its kinetic energy on Ga and 25% on Ti, and moves the atoms mostly perpendicular to c. Ga moves furthest.", "The spectrum has no gap wider than 6 cm⁻¹.", "The remaining notes are on the crystal's structure and ground state.", "Learned potentials relaxed some other structures of this formula and put them higher, and DFT didn't calculate them, so one may still be lower."]}, "run_times": {"this_property": ["r²SCAN single point, 61 runs: from 7 s (10 atoms, 720 k-points) to 3.3 min (40 atoms, 180 k-points) on 16 vCPUs, summing to 64 min.", "phonopy, phonon spectrum and thermal properties from given force constants (10 atoms): 1 s on 4 vCPUs (AMD EPYC).", "phonopy, phonon density of states from given force constants (10 atoms): 1 s on 4 vCPUs (AMD EPYC).", "phonopy, phonon dispersion from given force constants (10 atoms): 2 s on 4 vCPUs (AMD EPYC).", "Together these used 17 vCPU-hours."]}}